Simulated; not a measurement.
{"material": "amorphous SiO₂/largely crystalline HfO₂ with an oxide layer of 75% Ta and 25% Y", "family": "dipole layers between amorphous silica and largely crystalline hafnia", "design": {"dopant": "Ta", "codopant": "Y", "share": 25}, "added_cations_1e14_per_cm2": {"Ta": 5.44, "Y": 1.81}, "method": "Learned potentials made this structure. NEP89 quenched the two films, and PET-MAD relaxed them, and then, with every mass set to 25 u, melted the middle of the stack at 5000 K, held it at 3200 K for 4.5 ps, cooled it to 1400 K in 9 ps and then to 100 K, and relaxed it. r²SCAN at 500 eV (PAW, Γ point, dipole correction) then relaxed it for up to 12 steps, towards 0.12 eV/Å. Atoms tagged 0 stayed where the potentials put them, and those tagged 2 moved as one body. The undoped stacks' and crystalline oxides' values were calculated beforehand in the DFT code, with the same PAW files. A threshold shift is the vacuum step of a blank, which is the same stack with a layer of HfO₂, less this stack's.", "check_against_measurements": "This method missed its check: for six elements, differences between mean shifts were 0.32 V off, where 0.25 was allowed and predicting no change gives 0.44. That supports a large change's direction, and not its size. The other quantities are unchecked. Measured with Y alone, in other stacks: −0.14 V for 0.1 nm of its oxide, and −0.22 V for 0.7 nm (Zheng et al., IEEE Transactions on Electron Devices, 2022).", "limits": "There is no silicon channel, gate metal or fixed charge, and the layer was put at the interface by hand. The potentials have no explicit long-range electrostatics. PET-MAD's energies favour large dipoles more than r²SCAN's do, so it probably exaggerates differences between layers. The slab's free faces can set its gap. The melt's height is fixed by an assumed volume for each oxide, which the added thickness mostly repeats.", "note": "This is one small glass. Its step scatters from glass to glass by 0.6 to 1.2 V, depending on the layer, so only the mean of many is a prediction. A state's shares are as the DFT code divides it among the atoms, and another division would give other shares.", "zero_of_the_shifts": "The blank only adds HfO₂ to HfO₂, which should shift nothing, yet its vacuum step lies 0.26 ± 0.05 V from that of the stack with no layer, for an unknown cause. So the zero of these shifts is unsure by about that much, and those from the blank were mostly more negative than the measured ones. This layer's mean shift is negative from the blank and positive from the stack with no layer, so the calculation doesn't show which way it moves a threshold.", "threshold_shift_of_all_cells_V": {"mean": -0.207, "standard_error": 0.069, "cells": 126, "mean_from_the_stack_with_no_layer": 0.056}, "r2SCAN": {"vacuum_step_hafnia_less_silica_eV": -0.694, "slab_gap_eV": 3.685, "highest_filled_state_shares": {"O": 0.95, "Si": 0.0, "Hf": 0.04, "Ta": 0.0, "Y": 0.0}, "lowest_empty_state_shares": {"O": 0.37, "Si": 0.01, "Hf": 0.03, "Ta": 0.58, "Y": 0.01}, "threshold_shift_V": -1.167, "largest_force_left_eV_per_angstrom": 0.069, "dopants": {"Ta": {"effective_coordination_number": 4.71, "oxygen_bond_angstrom": 1.925, "share_of_its_oxygens_on_Si": 0.26, "share_of_its_oxygens_on_Hf": 0.56}, "Y": {"effective_coordination_number": 4.77, "oxygen_bond_angstrom": 2.22, "share_of_its_oxygens_on_Si": 0.12, "share_of_its_oxygens_on_Hf": 0.5}}, "Si_O_Si_bridges": 43, "oxygens_on_one_Si": 10, "O_O_bonds": 0}, "structure_from_the_learned_potentials": {"cell_angstrom": [10.5, 10.5, 29.0], "elements": "O O O O Si O Si O O O O O Si O O Si Si Si O Si Si O O O Si O Si O O Si O O O Si O O O O O Si Si O O Si O O O O O Si Si O O O O O O Si Si O Si O O O Si Si O O Si O O Si O Hf Hf O O O O O O O O O O O O Hf O O Hf Hf O O O Hf Hf O O Hf O Hf Hf O Hf Hf Hf Hf O O Hf O Hf O O O O O O O O O O Hf O O O O Hf Hf Hf Hf O O O O Hf O Hf O O Hf O O O O Ta O O O O Ta O O Ta O O Ta O O O O O Y Y O Ta O O Ta", "tags": "01001111001000010100011011110001001000001110110010001011111100011010110121211222221112211222122211121112112111222212111121112122211212222221211111111111111111111111111111", "positions_angstrom": [[7.958, 3.794, 7.396], [6.29, 8.635, 9.745], [5.118, 6.359, 5.096], [9.864, 5.05, 5.845], [2.876, 9.706, 9.334], [0.818, 2.903, 9.544], [4.55, 3.786, 10.256], [9.053, 0.59, 13.121], [9.252, 0.925, 7.548], [0.346, 1.408, 5.415], [5.567, 0.067, 11.342], [6.62, 9.999, 7.41], [1.799, 3.466, 8.359], [5.679, 4.941, 7.185], [5.818, 0.955, 5.237], [1.325, 8.186, 11.333], [1.825, 1.175, 6.092], [5.038, 1.29, 12.241], [1.164, 7.209, 6.303], [4.845, 2.131, 5.788], [5.746, 4.946, 5.552], [5.986, 3.75, 9.445], [7.895, 9.62, 17.815], [1.703, 10.051, 6.098], [0.909, 1.395, 10.156], [3.75, 0.84, 13.103], [8.055, 7.378, 11.86], [6.864, 6.29, 11.921], [5.318, 7.782, 7.426], [0.31, 5.913, 6.877], [3.46, 8.271, 5.751], [5.9, 4.362, 13.534], [8.858, 8.914, 8.577], [5.643, 9.071, 8.359], [2.719, 8.838, 10.707], [2.117, 8.838, 8.177], [7.311, 4.863, 5.088], [4.976, 3.59, 5.036], [1.847, 2.175, 7.38], [2.095, 8.552, 6.578], [9.602, 7.571, 9.195], [0.461, 9.364, 12.118], [7.718, 0.369, 9.844], [9.296, 1.217, 5.918], [8.888, 7.329, 13.228], [3.254, 3.785, 9.203], [4.357, 10.012, 8.677], [9.771, 6.56, 7.903], [8.682, 7.002, 10.409], [6.4, 3.652, 7.869], [5.002, 7.804, 5.826], [8.697, 2.614, 5.342], [0.493, 7.824, 9.965], [8.28, 0.032, 5.369], [10.288, 0.333, 9.712], [2.217, 7.653, 20.261], [4.574, 5.065, 11.342], [8.977, 0.012, 8.852], [6.83, 9.819, 10.713], [8.302, 7.17, 16.351], [6.719, 10.214, 5.773], [3.318, 1.574, 5.514], [5.481, 2.404, 7.298], [0.676, 1.531, 11.752], [0.131, 0.333, 12.745], [8.514, 4.124, 5.9], [2.304, 0.688, 9.698], [6.064, 8.851, 5.148], [5.091, 8.035, 14.619], [7.633, 8.988, 11.847], [1.253, 4.799, 7.61], [5.549, 5.642, 12.556], [6.226, 2.45, 22.14], [8.916, 9.586, 19.716], [7.691, 2.448, 23.533], [1.567, 6.922, 12.285], [4.939, 4.166, 20.281], [0.973, 5.95, 22.144], [0.974, 9.455, 22.14], [0.976, 2.453, 22.15], [8.949, 9.463, 21.943], [3.737, 7.704, 23.899], [7.573, 0.79, 19.706], [4.935, 6.815, 13.51], [7.869, 2.658, 17.889], [6.543, 4.196, 23.962], [3.7, 9.464, 21.944], [1.202, 0.816, 17.852], [8.241, 3.109, 15.01], [3.736, 4.202, 23.91], [5.113, 7.698, 22.434], [7.696, 5.947, 23.532], [7.174, 5.924, 18.312], [1.298, 7.703, 23.952], [8.952, 2.451, 21.951], [5.107, 0.7, 22.432], [6.195, 4.163, 18.539], [4.807, 0.673, 20.323], [4.496, 2.332, 15.174], [10.357, 0.703, 22.435], [2.48, 0.636, 19.416], [6.842, 7.85, 17.671], [3.851, 9.415, 19.718], [6.549, 7.698, 23.958], [2.68, 7.648, 16.235], [6.49, 0.663, 18.018], [7.696, 9.452, 23.529], [3.616, 2.392, 19.748], [10.025, 0.717, 20.38], [10.103, 7.838, 20.332], [2.446, 5.95, 23.529], [6.223, 9.45, 22.144], [2.444, 2.452, 23.538], [8.983, 4.202, 23.906], [10.235, 1.201, 16.319], [1.292, 0.7, 23.962], [10.189, 6.158, 18.576], [5.342, 9.528, 18.229], [2.371, 2.885, 17.943], [2.385, 4.222, 20.055], [8.983, 0.7, 23.907], [7.638, 4.146, 20.017], [2.501, 0.68, 16.329], [8.596, 6.026, 19.848], [6.54, 0.7, 23.958], [5.992, 4.008, 16.361], [3.734, 0.703, 23.906], [1.295, 4.204, 23.964], [10.361, 7.703, 22.43], [8.876, 2.429, 19.893], [3.579, 5.9, 19.807], [10.36, 4.2, 22.438], [0.168, 9.487, 18.451], [8.95, 5.953, 21.946], [8.988, 7.704, 23.9], [3.703, 5.948, 21.946], [2.445, 9.455, 23.528], [3.701, 2.455, 21.952], [5.108, 4.197, 22.438], [8.827, 9.34, 15.021], [6.224, 5.946, 22.147], [0.88, 4.322, 18.66], [7.685, 7.883, 19.669], [0.0, 4.142, 16.739], [10.405, 2.381, 18.52], [2.087, 6.14, 18.151], [6.301, 3.01, 14.807], [10.122, 4.217, 20.28], [6.308, 1.558, 13.286], [2.138, 3.188, 14.55], [2.853, 5.824, 15.424], [7.609, 10.435, 14.295], [10.323, 5.752, 14.647], [3.594, 8.65, 14.813], [9.32, 2.759, 16.554], [4.576, 2.502, 11.267], [5.452, 7.53, 16.137], [2.681, 1.404, 14.6], [6.972, 0.944, 15.82], [4.511, 5.282, 18.105], [0.761, 7.945, 15.922], [2.626, 8.695, 18.008], [6.17, 9.177, 14.145], [3.639, 4.018, 16.452], [1.61, 5.31, 13.726], [4.779, 7.627, 20.205], [0.973, 7.706, 18.894], [5.132, 2.314, 18.306], [1.108, 0.529, 14.018], [9.58, 7.401, 15.063]]}, "structure_after_r2SCAN": {"cell_angstrom": [10.5, 10.5, 29.0], "elements": "O O O O Si O Si O O O O O Si O O Si Si Si O Si Si O O O Si O Si O O Si O O O Si O O O O O Si Si O O Si O O O O O Si Si O O O O O O Si Si O Si O O O Si Si O O Si O O Si O Hf Hf O O O O O O O O O O O O Hf O O Hf Hf O O O Hf Hf O O Hf O Hf Hf O Hf Hf Hf Hf O O Hf O Hf O O O O O O O O O O Hf O O O O Hf Hf Hf Hf O O O O Hf O Hf O O Hf O O O O Ta O O O O Ta O O Ta O O Ta O O O O O Y Y O Ta O O Ta", "tags": "01001111001000010100011011110001001000001110110010001011111100011010110121211222221112211222122211121112112111222212111121112122211212222221211111111111111111111111111111", "positions_angstrom": [[7.958, 3.794, 7.396], [6.339, 8.615, 9.708], [5.118, 6.359, 5.096], [9.864, 5.05, 5.845], [2.884, 9.692, 9.338], [0.839, 2.9, 9.557], [4.534, 3.787, 10.188], [9.027, 0.552, 12.98], [9.252, 0.925, 7.548], [0.346, 1.408, 5.415], [5.509, 0.058, 11.151], [6.62, 9.999, 7.41], [1.799, 3.466, 8.359], [5.679, 4.941, 7.185], [5.818, 0.955, 5.237], [1.32, 8.13, 11.276], [1.825, 1.175, 6.092], [4.98, 1.248, 12.089], [1.164, 7.209, 6.303], [4.845, 2.131, 5.788], [5.746, 4.946, 5.552], [5.998, 3.736, 9.437], [7.74, 9.58, 17.541], [1.703, 10.051, 6.098], [0.938, 1.375, 10.137], [3.698, 0.722, 12.902], [8.015, 7.393, 11.807], [6.811, 6.327, 11.816], [5.318, 7.782, 7.426], [0.31, 5.913, 6.877], [3.46, 8.271, 5.751], [5.865, 4.329, 13.312], [8.858, 8.914, 8.577], [5.643, 9.071, 8.359], [2.72, 8.806, 10.693], [2.117, 8.838, 8.177], [7.311, 4.863, 5.088], [4.976, 3.59, 5.036], [1.847, 2.175, 7.38], [2.095, 8.552, 6.578], [9.605, 7.57, 9.176], [0.396, 9.29, 12.002], [7.758, 0.381, 9.836], [9.296, 1.217, 5.918], [8.879, 7.323, 13.132], [3.257, 3.794, 9.133], [4.357, 10.012, 8.677], [9.771, 6.56, 7.903], [8.672, 7.029, 10.377], [6.4, 3.652, 7.869], [5.002, 7.804, 5.826], [8.697, 2.614, 5.342], [0.523, 7.758, 9.894], [8.28, 0.032, 5.369], [10.341, 0.304, 9.659], [2.078, 7.613, 19.892], [4.526, 5.096, 11.2], [9.002, 0.006, 8.844], [6.834, 9.831, 10.66], [8.076, 7.137, 16.119], [6.719, 10.214, 5.773], [3.318, 1.574, 5.514], [5.481, 2.404, 7.298], [0.686, 1.477, 11.723], [0.099, 0.248, 12.657], [8.514, 4.124, 5.9], [2.338, 0.685, 9.689], [6.064, 8.851, 5.148], [4.938, 8.02, 14.438], [7.584, 9.02, 11.848], [1.253, 4.799, 7.61], [5.497, 5.646, 12.413], [6.108, 2.419, 21.798], [8.801, 9.559, 19.398], [7.573, 2.416, 23.19], [1.538, 6.854, 12.208], [4.814, 4.131, 19.953], [0.855, 5.919, 21.801], [0.855, 9.424, 21.797], [0.858, 2.422, 21.807], [8.831, 9.432, 21.6], [3.619, 7.673, 23.556], [7.464, 0.764, 19.424], [4.854, 6.787, 13.359], [7.786, 2.635, 17.606], [6.425, 4.164, 23.62], [3.582, 9.433, 21.601], [1.091, 0.768, 17.587], [8.189, 3.057, 14.733], [3.617, 4.171, 23.567], [4.995, 7.667, 22.091], [7.578, 5.916, 23.189], [7.033, 5.902, 18.062], [1.18, 7.672, 23.609], [8.833, 2.42, 21.608], [4.989, 0.669, 22.09], [6.094, 4.137, 18.253], [4.716, 0.646, 19.956], [4.457, 2.262, 14.926], [10.239, 0.672, 22.092], [2.35, 0.609, 19.157], [6.642, 7.841, 17.489], [3.699, 9.382, 19.403], [6.43, 7.667, 23.616], [2.683, 7.516, 16.032], [6.339, 0.639, 17.783], [7.578, 9.421, 23.186], [3.498, 2.369, 19.428], [9.927, 0.684, 20.034], [9.988, 7.793, 19.97], [2.327, 5.919, 23.186], [6.105, 9.418, 21.801], [2.326, 2.42, 23.195], [8.865, 4.171, 23.564], [10.15, 1.12, 16.044], [1.173, 0.669, 23.619], [10.068, 6.114, 18.206], [5.21, 9.494, 17.938], [2.282, 2.854, 17.674], [2.256, 4.21, 19.754], [8.864, 0.668, 23.565], [7.523, 4.103, 19.73], [2.496, 0.648, 16.159], [8.499, 5.978, 19.525], [6.422, 0.669, 23.615], [5.936, 3.994, 16.092], [3.615, 0.672, 23.563], [1.177, 4.173, 23.621], [10.242, 7.672, 22.088], [8.764, 2.402, 19.568], [3.451, 5.883, 19.477], [10.241, 4.169, 22.095], [0.045, 9.472, 18.129], [8.832, 5.922, 21.604], [8.869, 7.673, 23.557], [3.585, 5.917, 21.604], [2.326, 9.424, 23.185], [3.582, 2.424, 21.609], [4.99, 4.166, 22.095], [8.796, 9.3, 14.874], [6.106, 5.915, 21.804], [0.79, 4.297, 18.342], [7.568, 7.854, 19.393], [-0.02, 4.042, 16.403], [10.315, 2.359, 18.219], [2.003, 6.099, 17.831], [6.26, 2.967, 14.574], [10.0, 4.208, 19.935], [6.278, 1.503, 13.076], [2.061, 3.06, 14.314], [2.729, 5.708, 15.147], [7.568, 10.361, 14.116], [10.183, 5.701, 14.508], [3.424, 8.612, 14.547], [9.259, 2.69, 16.282], [4.504, 2.508, 11.189], [5.13, 7.481, 15.983], [2.647, 1.298, 14.409], [6.917, 0.921, 15.594], [4.399, 5.251, 17.788], [0.667, 7.793, 15.962], [2.541, 8.686, 17.714], [6.086, 9.117, 14.074], [3.569, 3.934, 16.178], [1.428, 5.16, 13.536], [4.673, 7.591, 19.842], [0.831, 7.679, 18.503], [5.01, 2.304, 17.976], [1.073, 0.356, 13.934], [9.495, 7.346, 14.996]]}, "run_times": ["melt and quench of 2 cells with the learned potential PET-MAD, 64 runs (170 atoms): 2,291 to 6,774 s each on 4 vCPUs (AMD EPYC, Intel Xeon).", "r²SCAN relaxation, 128 runs (170 atoms): 118 to 1,296 s each on 16 vCPUs (AMD EPYC, Intel Xeon).", "HSE06 single point, 4 runs (170 atoms): 442 to 1,157 s each on 16 vCPUs (AMD EPYC)."]}